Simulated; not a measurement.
{"formula": "Ca3LaMg8", "space_group": "R3m", "property": "optical response and colour of a metal", "method": {"name": "r²SCAN", "program": "dft", "known_error": "In our tests on 21 metals, its reflectance near 633 nm missed the measured one by 4 percentage points in the median, but by 19 to 28 in copper, TiN and AuAl₂, and in an earlier test by 38 in VN."}, "notes": ["The spectrum is that of independent particles, without local fields or spin–orbit coupling. The free electrons' damping isn't calculated, but taken as 0.1 eV. The transitions between bands are smeared by 0.1 eV, and their lifetimes, which would smooth peaks and dips, are left out.", "A reflectance is a flat surface's at normal incidence, and the colour is that of its mirror reflection in daylight. They and ε are means over polarisations. The film is free-standing and has that mean ε, and the sunlight is AM1.5G. The sphere is far smaller than the wavelength, and a value for a range is a mean over photon energy. The dip is the lowest clear local minimum from 390 to 750 nm, and its place is only rough.", "r²SCAN misplaces the f levels of La, so the transitions from or to them are unreliable.", "The lowest plasmon is taken as the first energy at which ε₁ rises through zero with an ε₂ under 2, or under 5 if that zero is sharp. The strongest peak of energy loss can lie far higher. Over 8 eV ε₁ often grazes zero, so the plasmon can be many eV wide, and another zero could have counted. Its energy hasn't been tested against measurement."], "structure": {"cell": {"a": 6.213, "c": 30.511}, "sites": [["Ca", "3a", 0, 0, 0], ["Ca", "3a", 0, 0, 0.1253], ["Ca", "3a", 0, 0, 0.4999], ["La", "3a", 0, 0, 0.6243], ["Mg", "3a", 0, 0, 0.3122], ["Mg", "3a", 0, 0, 0.8121], ["Mg", "9b", 0.167, 0.833, 0.3957], ["Mg", "9b", 0.1671, 0.8329, 0.8958]], "relaxed_in": "r²SCAN", "starting_structure": "a calculated one from the Alexandria database"}, "values": {"unscreened_plasma_energy_of_free_electrons_eV": 3.17, "least_unscreened_plasma_energy_over_polarisations_eV": 3.06, "polarisation_of_plasmon_and_onset": "none, as they are those of the mean ε", "lowest_plasmon_eV": 10.21, "interband_onset_eV": null, "reflectance_percent": {"450 nm": 51, "550 nm": 75, "633 nm": 78, "650 nm": 78}, "permittivity_at_633_nm": {"ε1": -14, "ε2": 8.5}, "dip_in_reflectance": {"wavelength_nm": 440, "reflectance_percent": 49}, "interband_ε2": {"0.5 eV": 111, "0.75 eV": 69, "1 eV": 51, "1.25 eV": 27, "1.5 eV": 15, "2 eV": 7.8, "3 eV": 7.7, "5 eV": 3.3}, "plasmonic_quality_−ε1/ε2_at_633_nm": 1.7, "colour_CIELAB": {"L*": 89, "a*": -3, "b*": 17, "C*": 17}, "sunlight_absorbed_by_an_opaque_piece_percent": 25, "daylight_through_a_10_nm_film_percent": 45, "width_of_hyperbolic_range_eV": 0.0, "absorption_of_a_small_sphere_in_water_um2_per_um3": {"400 to 700 nm": 31, "700 to 1350 nm": 3.1}, "mean_interband_ε2_from_800_to_2500_nm": 50}, "ground_state": {"method": "r²SCAN", "program": "dft", "energy_above_hull_meV_per_atom": 4, "magnetic_order": "none"}, "notes_on_the_results": {"notes": ["The free electrons' plasma energy is 3.17 eV (3.2 across c and 3.1 along c). With the transitions between bands, the lowest plasmon lies at 10.21 eV, where the mean ε₁ rises through zero and ε₂, with the free electrons' part, is 0.14.", "Up to 8 eV, the mean ε₂ of the transitions between bands has local peaks of 7.8 at 3.0 eV and 4.9 at 4.6 eV. It is already over 1 at 0.3 eV, the lowest energy that is looked at, so no onset is given. A clear window, in which it stays under 1 just above the plasmon, is looked for only where the plasmon lies under 5 eV.", "Between 0.5 and 5 eV, a small sphere of it in water absorbs with its most prominent peak at 4.04 eV, where its cross-section for each volume is 156 μm² per μm³ and ε is −3.1 + 2.7i. The sphere's plasmon needs ε₁ near −3.5 and a small ε₂."]}, "run_times": {"this_property": ["r²SCAN single point with independent-particle optics (12 atoms, 196 k-points, 120 empty bands): 41 min on 4 vCPUs (AMD EPYC)."]}}